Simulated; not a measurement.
{"formula": "ScCrPt4Ga2", "space_group": "P4/mmm", "property": "altermagnetism and spin splitting", "method": {"name": "r²SCAN", "program": "dft", "known_error": "Its classing of a given order agreed with a second analysis for all 137 antiferromagnets in our tests, so it is as sure as the calculated order and structure."}, "notes": ["The values leave out spin–orbit coupling.", "The remaining notes are on the crystal's structure and ground state.", "r²SCAN puts the magnetic metals Cr, Fe and Co too low in energy beside many of their compounds, so one that has been made can seem unstable, most of all where that element is among its competing phases.", "r²SCAN can give a metal moments that are too large, or that the real one lacks, and can choose the wrong order."], "values": {"is_altermagnet": false, "largest_spin_moment_within_a_sphere_μB": 3.31}, "structure": {"cell": {"a": 4.039, "c": 7.444}, "sites": [["Sc", "1a", 0, 0, 0], ["Cr", "1d", 0.5, 0.5, 0.5], ["Pt", "4i", 0, 0.5, 0.2543], ["Ga", "1b", 0, 0, 0.5], ["Ga", "1c", 0.5, 0.5, 0]], "relaxed_in": "r²SCAN", "starting_structure": "a calculated one from the Open Quantum Materials Database"}, "ground_state": {"method": "r²SCAN", "program": "dft", "energy_above_hull_meV_per_atom": 58, "magnetic_order": "antiferromagnetic"}, "notes_on_the_results": {"notes": ["In the calculated order, spins are parallel out to 5.71 Å, and opposed in all of the Cr–Cr pairs at 7.44 Å and in none at 8.08 Å. The real crystal's pattern can be another.", "It isn't an altermagnet, since a translation takes one spin's atoms to the other's, which makes the two spins' bands the same at every k-point. None of the orders that were searched is one."]}}